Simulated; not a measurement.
{"formula": "Li3In3CrCl8", "space_group": "C2/m", "property": "refractive index and optical absorption", "method": {"name": "r²SCAN+U by independent particles, moved to HSE06's gap, without excitons, local fields, phonons or spin–orbit coupling", "program": "dft", "known_error": "We have no test on magnets, and in our tests on 54 other crystals with direct gaps over 1.2 eV, it missed the refractive index measured below the gap by 3% on average."}, "notes": ["Spin–orbit coupling, which is left out, may change the gap and this spectrum.", "The onsets share the error of HSE06's gap. In our tests on 44 magnetic insulators of 3d metals, HSE06 missed the measured gap, mostly an edge of absorption, by 0.7 eV on average, and was usually too wide.", "The remaining notes are on the crystal's structure and ground state.", "In our tests on five chlorides and bromides, the gap in r²SCAN with a U was up to 1.5 eV too narrow.", "r²SCAN+U can choose the wrong magnetic order, or give one to a crystal that really has none.", "With a U, an order of the d orbitals can distort a crystal far more than it really does."], "caution": "Some of these results are doubtful; see the notes after them.", "structure": {"cell": {"a": 13.232, "b": 7.399, "c": 8.602, "beta": 120.61}, "sites": [["Li", "2a", 0, 0, 0], ["Li", "4e", 0.25, 0.25, 0], ["In", "2d", 0, 0.5, 0.5], ["In", "4f", 0.25, 0.25, 0.5], ["Cr", "2b", 0, 0.5, 0], ["Cl", "4i", 0.2297, 0, 0.1873], ["Cl", "4i", 0.2542, 0, 0.795], ["Cl", "8j", 0.0168, 0.2638, 0.8179]], "relaxed_in": "r²SCAN+U (U = 1 eV on Cr)", "starting_structure": "a calculated one from the Alexandria database"}, "values": {"refractive_index_at_long_wavelengths": 2.0, "electronic_permittivity": 4.01, "refractive_index_at_589_nm": 2.11, "refractive_index_at_589_nm_by_polarisation": {"at 46° from c": 2.09, "along b": 2.12, "at 15° from a": 2.12}, "birefringence_at_long_wavelengths": 0.035, "birefringence_at_589_nm": 0.031, "abbe_number": null, "onset_of_direct_absorption_at_1_per_μm_eV": 2.33, "onset_above_band_gap_eV": 0.73, "onset_of_direct_absorption_at_10_per_μm_eV": 3.46, "direct_absorption_at_589_nm_per_μm": 0.029, "efficiency_of_an_ideal_solar_cell_0.5_μm_thick_by_direct_absorption_percent": 7.2}, "ground_state": {"method": "r²SCAN+U", "program": "dft", "energy_above_hull_meV_per_atom": 54, "magnetic_order": "ferromagnetic", "kind_of_order_is_decided_in_this_method": false}, "notes_on_the_results": {"notes": ["Every transition is moved up by 0.88 eV, which makes the least direct gap 1.60 eV, as in HSE06. That is also its band gap.", "The transition across r²SCAN+U's least direct gap, at Γ, is forbidden or nearly so: its Kane energy 2|p|²/m is under 0.01 eV. The first transition at that point whose mean Kane energy is 1 eV or more lies 1.93 eV higher.", "Direct absorption that is under 1 per μm, but can still matter in a thick piece, begins at the least direct gap of 1.60 eV.", "Some polarisation reaches 1 per μm at 2.31 eV, but from 2.60 to 2.79 eV none does, and only at 3.18 eV do they all. The first polarisation lies at 19° from a and the last at 6° from c, 72° apart. In between, the strongest absorption falls back to 0.63 per μm, at 2.72 eV.", "Up to 9 eV, the mean ε₂, smoothed by 0.1 eV, has peaks of 2.5 at 3.7 eV, 2.5 at 4.7 eV, 5.7 at 6.5 eV and 3.6 at 8.4 eV.", "Light of 589 nm lies above the direct gap, so the index there is the real part of a complex one, which we haven't tested and which can change fast with the wavelength. The mean index rises by 0.0576 from 656 to 486 nm, for an Abbe number of 19.3, which doesn't count, since the crystal absorbs at or near those wavelengths.", "Sunlight (AM1.5G) offers 25.4 mA/cm² above the band gap of 1.60 eV, of which a film 500 nm thick on a mirror, with no reflection at its front, absorbs 6.2. With only the radiative loss of a perfect absorber with that gap, a film's efficiency would be 7.2%. That is as uncertain as the absorption near the edge.", "The shift exceeds the gap that it corrects, so the strength of the absorption near the edge is uncertain. Where that absorption is strong, the index is uncertain too, even at long wavelengths. In a magnet one shift for all transitions is crude, and those within an ion's own shell, which colour many such crystals, are missing.", "A weaker band lies below the main absorption, and the onset at 1 per μm may be either's.", "The remaining notes are on the crystal's structure and ground state.", "The crystal's relaxation began in space group R-3m with 15 atoms in the primitive cell, and didn't keep that symmetry.", "The magnetic order is undecided, since the lowest states are too close to rank with confidence. The spins lie 7.4 Å or more apart and hardly couple, so they would be paramagnetic at all but the lowest temperatures."]}, "run_times": {"this_property": ["HSE06 single point with band energies (15 atoms, 3×3×3 k-mesh, bands at 5 k-points, spin-polarised): 3.3 min on 16 vCPUs (Intel Xeon).", "r²SCAN+U single point with independent-particle optics (15 atoms, 120 k-points, 60-point k-mesh for the optics, 133 bands, k·p interpolation between the k-points, spin-polarised): 87 s on 16 vCPUs (Intel Xeon).", "r²SCAN+U single point with independent-particle optics (15 atoms, 120 k-points, 1 k-point for the optics, 28 empty bands, spin-polarised): 49 s on 16 vCPUs (Intel Xeon).", "Together these used 90 vCPU-minutes."]}}